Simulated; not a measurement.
{"fragment": "Al(acac)(CH3)", "formula": "AlC6H10O2", "abbreviations": {"acac": "acetylacetonate, C5H7O2"}, "face": "Ru(10-11)", "about": "Part of a network of reactions for the thermal atomic layer deposition of Ru on itself. The slab was cut from the crystal at rev-vdW-DF2's lattice (a = 2.711, c = 4.276 Å), and is 6.5 Å thick, with its lowest 50% of atoms held. In rev-vdW-DF2 its surface energy is 10% above that of the lowest face that was tried, (0001). In rev-vdW-DF2's tests of this slab with Cl, CO and an adatom, a finer k-mesh than the energies' moved an energy of adsorption by up to 0.02 eV (1.0%), a wider cell (where the site was the same) by 0.008 eV (0.4%), and more held layers by 0.09 eV (4.8%), where the percentages are of those energies' mean size.", "method": "Plane-wave PAW DFT. rev-vdW-DF2 made the structures and vibrations, from starts that learned potentials proposed, and r²SCAN+rVV10, optB88-vdW and RPBE are single points on those structures. optB88-vdW is close kin to rev-vdW-DF2, so their agreement shows little, and RPBE has no dispersion, so it binds large fragments too weakly. A star marks what is adsorbed. Each fragment is alone in its cell on a clean face, where a film that grows is crowded and rough. Energies are electronic, with no zero-point energy unless they say so. The slab is Ru56, with its lowest 28 atoms held, in a cell of 0.93 nm² by 25 Å, with a dipole correction. Its k-mesh is 2×2 shifted for structures and 3×3 for energies, which are extrapolated from a Gaussian smearing of 0.2 eV. Each energy had a search for lower electronic states. rev-vdW-DF2's also tested for a magnet, and the other methods have spin only where it found one. Free molecules and solids were relaxed in rev-vdW-DF2 too, in cells and meshes of their own, and each method has one cutoff for them and the slab. Atoms count as bonded within 1.22 times the sum of their covalent radii plus 0.1 Å, and hollows of different stacking aren't told apart. Wavenumbers are with the slab held still, so by the reduced mass the stretch of a bond to one of its atoms is too low, by up to about half where that atom is much the lighter.", "search": "The learned potential PET-MAD relaxed 112 starts, which were made by docking it at random sites. It then tried 96 changes to the lowest. Another learned potential relaxed 144 more starts. DFT relaxed 5 of the proposed structures.", "known_errors": ["Against 9 binding energies of H, O and small molecules on Ru, Rh and Ir, derived from measurements, the mean absolute error was 0.33 eV (29% of the mean size) in rev-vdW-DF2, 0.49 (43%) in r²SCAN+rVV10, 0.33 (29%) in optB88-vdW and 0.29 (25%) in RPBE. In rev-vdW-DF2, all of them were too strong. RPBE's error is mostly that of NH₃ and two alkanes, which it binds too weakly or not at all. In rev-vdW-DF2, 7 differences between them of over 0.2 eV (0.61 on average) were 25% off, and 100% had the right sign. So rev-vdW-DF2 missed our pass mark (0.2 eV and 25%, with differences under 50% off and 85% right in sign). Trends between faces are barely tested. No measured case had a halogen, a precursor or a large ligand, or was on Mo or a compound.", "In all 26 whole reactions that were checked against tabulated enthalpies (of metal halides, carbonyls and RuO₄), all four methods put the way from the gaseous precursor to the film too far uphill, by a mean 1.6 to 1.9 eV a molecule (47% to 57% of the mean size). Their spread doesn't show this error, and how it's shared among the steps is unknown.", "A random 75 early fragments were searched again, about three times as hard and from another seed. In rev-vdW-DF2 that found a state over 0.1 eV lower (3% of a mean formation energy) in 6 of them, by at most 0.8 eV. The larger ones among them had had about 50 to 65 starts on PET-MAD, where later ones have 112."], "first_starts_that_became_something_else_on_PET-MAD": {"Al(CH3C(O)CC(CH3)O)(CH3)* + H*": 22, "Al(acac)* + CH3*": 2, "Al(CH3C(O)CC(CH3)O)* + CH3* + H*": 1, "Al(CH3C(O)CHC(CH2)O)(CH3)* + H*": 1}, "formation_energy_eV": {"reaction": "Al(solid) + 6 CH4(g) + 2 H2O(g) → Al(acac)(CH3)* + 9 H2(g)", "rev-vdW-DF2": 1.2, "r²SCAN+rVV10": 1.46, "optB88-vdW": 0.92, "RPBE": 4.32, "range": "3.40 eV, 172% of their mean size (0.54 eV without RPBE)", "signs": "agree"}, "in_rev-vdW-DF2": {"bonded": "Al to 3 Ru; C to 1 Ru (×2); O to 1 Ru (×2); C to 2 Ru", "bonds_to_the_slab_Å": {"Al1–Ru(s)": [2.54, 2.89, 2.89], "C10–Ru(s)": [2.13], "O11–Ru(s)": [2.16], "C12–Ru(s)": [2.4, 2.41], "C14–Ru(s)": [2.13], "O19–Ru(s)": [2.16]}, "own_bonds_Å": {"Al1–C2": 1.96, "C6–C10": 1.51, "Al1–O11": 1.84, "C10–O11": 1.4, "C10–C12": 1.47, "C12–C14": 1.47, "C14–C15": 1.51, "Al1–O19": 1.84, "C14–O19": 1.4}, "bader_charge_e": -0.08, "bader_charges_e": {"Al1": 2.26, "C2": -0.69, "C6": 0.03, "C10": 0.4, "O11": -1.24, "C12": -0.16, "C14": 0.4, "C15": 0.03, "O19": -1.24}, "work_function_eV": {"clean": 5.2, "with_it": 4.4}, "d_band_centre_of_the_bonded_atoms_when_clean_eV": -1.38, "largest_move_of_a_slab_atom_Å": 0.14, "wavenumbers_cm-1": "66 72 80 100 118 122 161 177 213 240 249 257 283 297 309 358 391 391 470 509 552 567 627 634 652 678 786 824 868 939 984 992 1007 1047 1138 1157 1181 1204 1342 1344 1354 1391 1402 1405 1406 1420 1421 2888 2891 2926 2943 2946 3001 3016 3024 3025 3065", "poses_and_their_eV_above_it_on_the_structures_mesh": [["Al to 3 Ru; C to 1 Ru (×2); O to 1 Ru (×2); C to 2 Ru", 0.0], ["Al to 3 Ru; C to 1 Ru (×3); O to 1 Ru (×2)", 0.16], ["Al to 3 Ru; C to 1 Ru (×3); O to 1 Ru", 0.39]], "structure_Å": "Al1 0.00 0.00 2.14; C2 0.85 -0.01 3.91; H3 1.51 0.87 4.03; H4 1.46 -0.91 4.05; H5 0.09 0.03 4.70; C6 -3.10 -2.39 2.98; H7 -2.69 -2.22 3.99; H8 -4.20 -2.40 3.04; H9 -2.75 -3.37 2.64; C10 -2.61 -1.31 2.04; O11 -1.22 -1.36 1.90; C12 -3.26 0.01 2.10; H13 -4.22 0.01 2.61; C14 -2.61 1.31 2.04; C15 -3.09 2.40 2.98; H16 -2.68 2.23 3.99; H17 -4.19 2.42 3.04; H18 -2.74 3.38 2.63; O19 -1.22 1.36 1.90; Ru(s) -0.90 1.39 -0.23; Ru(s) -0.90 -1.39 -0.23; Ru(s) 1.41 0.00 0.02; Ru(s) -3.55 -1.37 0.14; Ru(s) -3.56 1.36 0.14"}, "run_times": ["a search for a fragment's poses with the learned potential PET-MAD (75 atoms): 839 s on 16 vCPUs (Intel Xeon).", "relaxations with a learned potential, and not DFT (75 atoms): 24 s on one shared H100.", "rev-vdW-DF2 relaxation of a slab, 6 runs (56 to 75 atoms): 27 to 754 s each on 16 vCPUs (AMD EPYC, Intel Xeon).", "rev-vdW-DF2 single point on a slab, with a search for lower electronic states, 3 runs (56 to 75 atoms): 19 to 386 s each on 16 vCPUs (AMD EPYC).", "r²SCAN+rVV10 single point on a slab, with a search for lower electronic states, 2 runs (56 to 75 atoms): 107 to 276 s each on 16 vCPUs (AMD EPYC, Intel Xeon).", "optB88-vdW single point on a slab, with a search for lower electronic states, 2 runs (56 to 75 atoms): 68 to 70 s each on 16 vCPUs (Intel Xeon).", "RPBE single point on a slab, with a search for lower electronic states, 2 runs (56 to 75 atoms): 29 to 90 s each on 16 vCPUs (AMD EPYC, Intel Xeon).", "rev-vdW-DF2 force constants of an adsorbate by finite differences in the DFT code, 4 runs (75 atoms): 483 to 1,335 s each on 16 vCPUs (AMD EPYC, Intel Xeon)."]}